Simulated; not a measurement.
{"property": "capture of carriers at a defect's level", "host": "α-quartz SiO₂", "formula": "SiO2", "space_group": "P3_221", "defect": "C on a site of Si next to S on a site of O", "symbol": "C_Si–S_O", "level": "(-1/-2)", "series": ["Capture at the levels of C_Si–S_O in α-quartz SiO₂", "Capture at the (-1/-2) level of C_Si in α-quartz SiO₂, alone and with a neighbouring defect", "Capture at the (-1/-2) level of S_O in α-quartz SiO₂, alone and with a neighbouring defect"], "method": "Every value is calculated by DFT, and not measured, in our plane-wave PAW DFT code. Each is under its method's name: the screened hybrid HSE06; DD-r²SCAN, which is r²SCAN with a share of 1/ε∞ = 0.417 of unscreened exact exchange; the middle-range hybrid HISS; or plain r²SCAN, whose gap is too narrow. The cell has 144 sites, on r²SCAN's lattice, with one mean-value k-point and smooth cutoffs centred on 510 eV (HSE06 and HISS) and 540 eV (DD-r²SCAN and r²SCAN). Each charge's start came from a search of many sites, shapes and spins in r²SCAN and HSE06, on an earlier build. HSE06 relaxed those starts. To find two states that a downhill path joins, one charge's structure is then given the other charge and relaxed. Each method relaxed both states at those spins, and followed each along the line through the minima, with closed shells kept unpolarised. Lower electronic states were searched for at both minima's structures, and not at the other points. The points take a looser SCF tolerance than the default, which moved a test's energy by under 0.2 meV. Where the carrier leaves its orbital on the defect, the difference of the two curves is extended as a straight line. Levels have Kumagai and Oba's correction (Phys. Rev. B 89, 195205), and count from that method's own band edges. The ions beyond the cell are added, as a second vibration that a point charge displaces, to the relaxation energies, Huang–Rhys factors, light, barriers and cross-sections. Cross-sections follow Alkauskas, Yan and Van de Walle (Phys. Rev. B 90, 075202), on each method's anharmonic curves. All take HSE06's electron–phonon coupling with the bands within 26 meV of the edge, uncorrected for the cell's charge, and a point charge's Sommerfeld factor at HSE06's harmonic mean mass. That analysis is by our own code. There is no spin–orbit coupling, dispersion term, vibrational entropy or narrowing of the gap by vibrations.", "lab_check": {"result": "This kind missed most of the marks that were set before it was compared with measurements. Only its levels passed. The figures are HSE06's, mostly for Si, Ge and GaN, and no gate oxide or silicon nitride was checked.", "levels": "Passed in HSE06 and DD-r²SCAN, and missed in the other two. 55 of 57 were found, and missed by 0.13 eV on average (10% of the gap), and by up to 0.67. DD-r²SCAN's missed by 0.13, HISS's by 0.18 and r²SCAN's by 0.28. Differences within a host missed by 0.14 eV, which is 90% of their mean size, though those over 0.2 eV had the right sign in 93% of pairs. The only three in oxides (Ga₂O₃ and ZnO) were all about 0.4 eV too shallow (34 to 71% of their depth). HSE06's gaps of GaN and AlN are 8% too narrow, and the other hybrids' 5 to 16% too wide. Oxides' gaps may be further off.", "relaxation_energies": "Missed. 20 were too large by 0.17 eV on average (53% of the measured mean), as an offset and not a factor, and the other hybrids' were larger still. In GaN about 0.07 eV of that comes from how the measured ones are defined. Changes within a host were good to 28%, and those over 0.1 eV had the right sign in 96% of pairs. Ten phonon energies were 37% too low, largely as they leave out the ions beyond the cell.", "light": "Missed. All 16 energies were too low, by 0.45 eV on average (17%; DD-r²SCAN's missed by 12% and HISS's by 11%) and by up to 1.3 in ZnO, though changes over 0.2 eV within a host all had the right sign. Ten widths in GaN were within 11% on average, but their order was unreliable.", "cross_sections": "Missed badly. 30 of 44 got a value. The 16 that release under three times their relaxation energy were off by a median factor of 10, and by up to 10⁵. The other 14 were off by a median factor of about 6,000, and by up to 10¹⁰ or more, nearly all too low, as were all 7 at attractive centres.", "barriers": "Missed. The cross-sections' own had a value for only 11, which missed by 0.02 eV on average, or as much as their size. Of the 16 classical barriers on the curves, 8 were under 0.1 eV, and the rest were 0.12 to 2.3 eV. So a high barrier or a small cross-section here doesn't show that the real capture is slow."}, "known_error": "A random sample, of 69 levels of 25 defects, was repeated in HSE06 in a cell about twice as large, at one k-point. In gaps over 2 eV the levels moved by 0.3% of the gap on average, the relaxation energies by 1.5% of their mean and the barriers by 5% of theirs. In narrower gaps those were 1.3%, 7% and 27%, the last mostly in a few cases. Cross-sections typically moved under twofold, but at worst by over 10⁵ (in Ge). By the later, fuller set of those repeats, about one in nine distances between the minima, and one in seven Huang–Rhys factors, moved by 10% or more. Searching 26 crossings in all coordinates changed their barriers by about 20% of their mean, and lowered 5 by over 0.1 eV. In a small cell, VASP's HSE06 repeated 172 sums of the two relaxation energies to 0.3% of their mean in the wider gaps, and to 0.5% in the narrower. In one more it ended in another electronic state, and was 55% higher. A barrier that rests on an extended curve is rough. Searching 61 defects again, with three times the random moves, found a lower state at 7 of their 183 stable charges (4%).", "definitions": "Q is the mass-weighted distance along the straight line from the higher charge's minimum (x = 0) to the lower's (x = 1). A charge's relaxation energy is its energy at the other's structure above its own minimum. Its phonon energy is from the cell's curvature along Q about that minimum, and its Huang–Rhys factor counts the phonons in its relaxation. A barrier on the curves is the least classical energy at which the two states meet, with the carrier at its band's edge. Tunnelling or a crossing off the line can make a real activation energy far lower, and a repulsive centre's field adds to it. Marcus's is (released − λ)²/4λ, for the mean relaxation energy λ, where the two are within twofold. A capture is inverted if it releases more than the final charge's relaxation energy. Light's energies are vertical ones, between the level and that band's edge. They're given where they lie in the gap and both charges keep the carrier on the defect, and don't show that it glows. A width is at half height, for a Gaussian. It takes one vibration along the line for all those in the cell, and so is narrower than they would give wherever soft and stiff ones both take part. A cross-section is for direct capture by many phonons alone, into one final structure, and is the coefficient over √(3kT/m), with the density-of-states mass. It leaves out capture through excited or hydrogen-like states, other vibrations, Auger capture and light, so a real one can be far larger. The carrier is taken to be in its band, though many oxides trap holes by themselves. A host's atom between the sites, with an empty site beside it, has sometimes just swung aside by about 1 Å, with its bonds whole. A small v is a vacancy.", "notes_with_values_in_HSE06_unless_they_name_another_method": ["Some of these results are doubtful; see the notes after them."], "band_gap_eV": {"HSE06": 7.82, "DD-r²SCAN": 10.58, "HISS": 8.97, "r²SCAN": 6.61}, "level_above_valence_band_eV": {"HSE06": 7.27, "DD-r²SCAN": 9.22, "HISS": 8.14, "r²SCAN": 6.33}, "distance_between_the_minima_u½Å": {"HSE06": 2.35, "DD-r²SCAN": 2.28, "HISS": 2.3, "r²SCAN": 2.26}, "longest_move_of_an_atom_Å": {"HSE06": 0.32, "DD-r²SCAN": 0.31, "HISS": 0.32, "r²SCAN": 0.31}, "part_of_each_relaxation_energy_from_ions_beyond_the_cell_eV": 0.33, "states": [{"charge": -1, "net_spin_μB": 1, "structure_in_HSE06": "One C lies between the sites, with 3 O at 1.33 to 1.36 Å. One S lies 0.56 Å from a 2-fold site of O, with 1 Si at 1.98 Å. A 4-fold site of Si is empty, 1.24 Å from the C and 1.83 Å from the S. Those two atoms are 3.05 Å apart.", "relaxation_energy_eV": {"HSE06": 1.88, "DD-r²SCAN": 2.1, "HISS": 2.04, "r²SCAN": 1.75}, "phonon_energy_meV": {"HSE06": 46, "DD-r²SCAN": 50, "HISS": 49, "r²SCAN": 48}, "Huang_Rhys_factor": {"HSE06": 36.0, "DD-r²SCAN": 38.0, "HISS": 38.0, "r²SCAN": 32.0}}, {"charge": -2, "net_spin_μB": 0, "structure_in_HSE06": "One C lies between the sites, with 3 O at 1.43 to 1.47 Å. One S lies 0.63 Å from a 2-fold site of O, with 1 Si at 1.97 Å. A 4-fold site of Si is empty, 1.55 Å from the C and 1.89 Å from the S. Those two atoms are 3.41 Å apart.", "relaxation_energy_eV": {"HSE06": 1.85, "DD-r²SCAN": 2.07, "HISS": 2.02, "r²SCAN": 1.68}, "phonon_energy_meV": {"HSE06": 54, "DD-r²SCAN": 57, "HISS": 56, "r²SCAN": 55}, "Huang_Rhys_factor": {"HSE06": 31.0, "DD-r²SCAN": 33.0, "HISS": 33.0, "r²SCAN": 27.0}}], "electron_capture": {"reaction": "C_Si–S_O(-1) + e⁻ → C_Si–S_O(-2)", "centre": "repulsive", "energy_released_eV": {"HSE06": 0.55, "DD-r²SCAN": 1.36, "HISS": 0.83, "r²SCAN": 0.28}, "barrier_on_the_curves_eV": {"DD-r²SCAN": 0.07}, "Marcus's_barrier_eV": {"HSE06": 0.23, "DD-r²SCAN": 0.06, "HISS": 0.18, "r²SCAN": 0.3}, "absorbed_light_that_frees_the_carrier_eV": {"HSE06": 2.44, "DD-r²SCAN": 3.46, "HISS": 2.88, "r²SCAN": 2.03}, "doubts_on_the_cross_section": "A point charge overstates the repulsion of so heavy or weakly screened a carrier.", "direct_multiphonon_cross_section_at_300_K_cm²": {"HSE06": 3.1e-22, "DD-r²SCAN": 2.4e-19, "HISS": 3.8e-21, "r²SCAN": 9.5e-24}, "its_range_among_the_hybrids_in_decades": 2.9, "in_HSE06": {"coupling_eV_per_u½Å": 0.1, "coupling_taken_at": "C_Si–S_O(-2)", "Sommerfeld_factor_at_300_K": 3.5e-05, "coefficient_at_300_K_cm³_per_s": 5.2e-15, "cross_section_cm²": {"150 K": "under 1e-24", "450 K": 9e-21}, "its_activation_energy_near_300_K_eV": 0.23}}, "hole_capture": {"reaction": "C_Si–S_O(-2) + h⁺ → C_Si–S_O(-1)", "centre": "attractive", "energy_released_eV": {"HSE06": 7.27, "DD-r²SCAN": 9.22, "HISS": 8.14, "r²SCAN": 6.33}, "barrier_rests_on_an_extended_curve_in": "HSE06, DD-r²SCAN, HISS and r²SCAN", "barrier_on_the_curves_eV": {"HSE06": "over 2.5", "DD-r²SCAN": "over 2.5", "HISS": "over 2.5", "r²SCAN": "over 2.5"}, "Marcus's_barrier_eV": {"HSE06": "over 2.5", "DD-r²SCAN": "over 2.5", "HISS": "over 2.5", "r²SCAN": "over 2.5"}, "emitted_light_eV": {"HSE06": 5.39, "DD-r²SCAN": 7.12, "HISS": 6.1, "r²SCAN": 4.57}, "its_width_at_0_K_eV": {"HSE06": 0.74, "DD-r²SCAN": 0.85, "HISS": 0.82, "r²SCAN": 0.69}, "doubts_on_the_cross_section": "In HSE06 the capture releases over three times its relaxation energy, where one vibration gives far too little, and other routes usually take over. An attractive centre often captures much faster through its hydrogen-like states.", "direct_multiphonon_cross_section_at_300_K_cm²": {"HSE06": "under 1e-24", "DD-r²SCAN": "under 1e-24", "HISS": "under 1e-24", "r²SCAN": "under 1e-24"}, "in_HSE06": {"coupling_eV_per_u½Å": 0.0096, "coupling_taken_at": "C_Si–S_O(-1)", "Sommerfeld_factor_at_300_K": 130.0}}, "agreement_between_methods": {"the_level_lies": {"in the gap's upper half": "HSE06, DD-r²SCAN, HISS and r²SCAN"}, "the_lower_barrier_on_the_curves_is": {"the electron's": "HSE06, DD-r²SCAN, HISS and r²SCAN"}, "the_electron's_capture_is": {"not inverted": "HSE06, DD-r²SCAN, HISS and r²SCAN"}, "the_hole's_capture_is": {"inverted": "HSE06, DD-r²SCAN, HISS and r²SCAN"}, "range_of_λ_among_the_hybrids_as_percent_of_its_mean": 11}, "atoms_in_HSE06": {"orbital_that_takes_the_carrier": "By Löwdin's projections at x = 0.5 and one k-point, which can make like atoms differ, it has 62% on C1 (mostly p), 8% on O3 (mostly p), 8% on O2 (mostly p) and 8% on O1 (mostly p), and 1% on the half of the atoms that is furthest from the defect.", "bonds_and_near_distances_that_change_most_Å_from_-1_to_-2": ["O3–C1 1.361 → 1.469", "O2–C1 1.358 → 1.461", "O1–C1 1.334 → 1.426", "Si4–O1 1.605 → 1.557", "Si2–O2 1.632 → 1.591", "Si3–O3 1.619 → 1.583"], "columns": "atom | place at x = 0, in Å from the defect's middle | move to x = 1, in Å | moments at x = 0 and 1, in μB | Bader charges likewise", "nearest_atoms": ["C1 | -1.26 0.48 0.45 | -0.24 0.10 0.18 | 0.54 0.00 | 1.81 1.10", "S1 | 1.46 -0.59 -0.41 | -0.01 -0.12 -0.08 | 0.01 0.00 | -1.41 -1.41", "O1 | -0.43 1.24 1.17 | 0.13 -0.06 -0.06 | 0.11 0.00 | -1.48 -1.50", "O2 | -1.35 0.81 -0.86 | -0.07 0.01 0.05 | 0.11 0.00 | -1.42 -1.43", "O3 | -1.15 -0.86 0.66 | -0.06 0.01 0.04 | 0.12 0.00 | -1.43 -1.44", "Si1 | 2.43 0.31 -1.88 | -0.01 -0.03 -0.01 | 0.00 0.00 | 3.18 3.17", "Si2 | -2.65 0.43 -1.77 | 0.01 0.00 0.02 | 0.02 0.00 | 3.34 3.34", "Si3 | -1.79 -1.80 1.81 | -0.02 0.01 0.01 | 0.02 0.00 | 3.34 3.33", "O4 | -3.76 -0.17 -0.78 | -0.07 -0.08 -0.13 | 0.01 0.00 | -1.68 -1.68", "Si4 | 0.69 2.28 1.67 | -0.03 -0.01 0.01 | 0.02 0.00 | 3.36 3.35"]}, "curves_in_HSE06": {"columns": "x | Q in u½Å | the cell's energy in eV above its own minimum, of C_Si–S_O(-1) | of C_Si–S_O(-2). Brackets mark a point that the curve leaves out, as one charge's electrons are changing their state there or before it, and a dash one that wasn't obtained.", "points": ["-1.77 | -4.16 | 2.606 | –", "-1.14 | -2.68 | 1.311 | (3.812)", "-0.68 | -1.60 | 0.553 | (2.959)", "-0.30 | -0.71 | 0.122 | (2.196)", "0.00 | 0.00 | 0.000 | 1.516", "0.25 | 0.59 | 0.094 | 0.943", "0.50 | 1.17 | 0.388 | 0.448", "0.75 | 1.76 | 0.888 | 0.116", "1.00 | 2.35 | 1.550 | 0.000", "1.28 | 2.99 | 2.353 | 0.147", "1.56 | 3.66 | (3.197) | 0.596", "1.86 | 4.36 | – | 1.386", "2.19 | 5.14 | – | 2.575"]}, "host_crystal": {"primitive_cell_Å": ["4.9192 0.0000 0.0000", "-2.4596 4.2602 0.0000", "0.0000 0.0000 5.4160"], "supercell_matrix": [[-2, 1, 0], [-2, -3, 0], [2, 1, 2]], "nearest_image_Å": 13, "means_over_directions_in_r²SCAN": {"optical_permittivity": 2.4, "static_permittivity": 4.5, "mean_longitudinal_optical_phonon_meV": 124}, "masses_of_one_band_and_valley_in_HSE06": {"electron": {"density_of_states": 0.49, "harmonic_mean": 0.49}, "hole": {"density_of_states": 4.2, "harmonic_mean": 3.0}}}, "notes_on_the_results": {"notes_with_values_in_HSE06_unless_they_name_another_method": ["In C_Si–S_O(-1), C has left its site.", "The search for starts, in HSE06 or r²SCAN, met a state a little under its own lowest C_Si–S_O(-1), at this charge or another, in which the host had rearranged further or another defect had formed. That state wasn't taken as a start.", "In C_Si–S_O(-2), C has left its site.", "The search for starts, in HSE06 or r²SCAN, met a state a little under its own lowest C_Si–S_O(-2), at this charge or another, in which the host had rearranged further or another defect had formed. That state wasn't taken as a start.", "In r²SCAN the carrier moves to other atoms on the way to the valence band, and the curves follow it. Its first orbital might give a lower barrier.", "A level that involves a strongly relaxed state can depend on the cell. "]}, "run_times": ["HSE06 relaxation and search for lower electronic states in our DFT code, 3 runs (144 atoms): 17 to 22 s each on one H100.", "HSE06 in our DFT code: both charges' relaxations, the points of both curves, and the searches for lower electronic states (144 atoms): 152 s on one H100.", "HSE06 relaxation of the perfect supercell, and band edges in the primitive cell, in our DFT code (144 atoms): 15 s on one H200.", "HSE06 electron–phonon couplings with the band edges in our DFT code (144 atoms): 107 s on one H100.", "DD-r²SCAN in our DFT code: both charges' relaxations, the points of both curves, and the searches for lower electronic states (144 atoms): 178 s on one H100.", "DD-r²SCAN relaxation of the perfect supercell, and band edges in the primitive cell, in our DFT code (144 atoms): 14 s on one H200.", "HISS in our DFT code: both charges' relaxations, the points of both curves, and the searches for lower electronic states (144 atoms): 185 s on one H100.", "HISS relaxation of the perfect supercell, and band edges in the primitive cell, in our DFT code (144 atoms): 24 s on one H200.", "r²SCAN in our DFT code: both charges' relaxations, the points of both curves, and the searches for lower electronic states (144 atoms): 585 s on 32 vCPUs (AMD EPYC 9755).", "r²SCAN relaxation of the perfect supercell, and band edges in the primitive cell, in our DFT code (144 atoms): 10 s on 32 vCPUs (AMD EPYC)."]}